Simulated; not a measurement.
{"formula": "AuF", "space_group": "P2_1/m", "property": "band gap", "method": {"name": "HSE06, without phonons or spin–orbit coupling, but for the values that name the coupling", "program": "dft"}, "notes": ["HSE06's band edges were sought on its k-mesh, at points where the ground state's bands lie at or near their edges, and where its own levels pointed to a narrower gap. So a place that symmetry doesn't fix is usually taken from those bands, and is only rough.", "The change that spin–orbit coupling makes to the gap is from HSE06 made self-consistent with it.", "In our tests on 16 gaps under 4 eV, HSE06 with the coupling was 0.2 eV narrower than measured on average, and it can be 1 eV narrower in an ionic crystal.", "Coordinates of k are in the reciprocal axes of the conventional cell."], "caution": "The crystal's structure or ground state is in some doubt; see the notes after the results.", "values": {"band_gap_eV": 0.12, "gap_type": "indirect", "valence_top_at": "zone-boundary point k = (0.5, 0, −0.5)", "conduction_bottom_at": "near k = (0, 0.21, 0)", "least_direct_gap_eV": 0.46, "least_direct_gap_at": "zone-boundary point k = (0.5, 0, 0)", "band_gap_with_spin_orbit_eV": 0.22, "least_direct_gap_with_spin_orbit_eV": 0.52}, "structure": {"cell": {"a": 3.151, "b": 3.327, "c": 5.586, "beta": 93.24}, "sites": [["Au", "2e", 0.1073, 0.25, 0.3462], ["F", "2e", 0.7275, 0.25, 0.8706]], "relaxed_in": "r²SCAN+rVV10", "starting_structure": "a calculated one from the Open Quantum Materials Database"}, "ground_state": {"method": "r²SCAN+rVV10", "program": "dft", "energy_above_hull_meV_per_atom": 36, "band_gap_eV": 0.0, "band_gap_with_spin_orbit_eV": 0.0, "magnetic_order": "none"}, "notes_on_the_results": {"notes": ["The remaining notes are on the crystal's structure and ground state.", "The ground state's bands, in r²SCAN+rVV10, touch or overlap only slightly, and that functional can close a real gap."], "on_the_method": {"known_error": "In our tests on 27 semiconductors to which it gave under 1 eV, HSE06 missed the measured gap by 0.2 eV on average."}}, "run_times": {"this_property": ["HSE06 single point with band energies, 2 runs (4 atoms, 252 k-points): 14 s (bands at 5 k-points) and 15 s (bands at 9 k-points) on 16 vCPUs (AMD EPYC).", "HSE06+SOC single point with band energies, 2 runs (4 atoms, 252 k-points): 91 s (bands at 5 k-points) and 95 s (bands at 3 k-points) on 16 vCPUs (AMD EPYC).", "Together these used 57 vCPU-minutes."]}}